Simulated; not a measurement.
{"formula": "ZnSe", "space_group": "R3m", "property": "effective masses", "method": {"name": "r²SCAN without spin–orbit coupling or phonons, as the bare bands' conductivity masses, averaged over each edge's carriers at 300 K", "program": "The DFT code and BoltzTraP2 26.3.1", "known_error": "In our tests against HSE06 with spin–orbit coupling, r²SCAN's mean masses were 8% off for the electrons of 12 semiconductors and 13% off for the holes of nine, which were mostly too light."}, "notes": ["A carrier's mass is the harmonic mean over directions.", "The distance to the next band is the least at one k-point, among the states within 0.1 eV of the edge.", "Spin–orbit coupling splits a degenerate valence top, and can make the holes' density-of-states mass lighter.", "The remaining notes are on the crystal's structure and ground state.", "The gap in r²SCAN is typically 20 to 30% too narrow, by our tests."], "values": {"electron_mass_mₑ": 0.14, "electron_masses_by_direction_mₑ": {"in the ab plane": 0.14, "along c": 0.13}, "electron_density_of_states_mass_mₑ": 0.13, "effective_density_of_conduction_states_at_300_K_per_cm3": 1.2e+18, "conduction_bottom_at": "Γ", "distance_to_the_next_conduction_band_eV": 1.07, "hole_mass_mₑ": 0.91, "hole_masses_by_direction_mₑ": {"in the ab plane": 0.8, "along c": 1.3}, "hole_density_of_states_mass_mₑ": 1.5, "effective_density_of_valence_states_at_300_K_per_cm3": 4.8e+19, "valence_top_at": "Γ", "distance_to_the_next_valence_band_eV": 0.0}, "measured": ["Measured on ZnSe (F-43m): electron mass 0.16 m_e (298 K, density-of-states).", "Measured on ZnSe (F-43m): electron mass 0.13 m_e.", "Measured on ZnSe (phase not stated): electron mass 0.16 m_e (4.2 K, photoluminescence).", "Measured on ZnSe (zincblende, F-43m): electron mass 0.14 m_e (300 K).", "Measured on ZnSe (cubic, F-43m): electron mass 0.16 m_e.", "Measured on ZnSe (zincblende, F-43m): electron mass 0.17 m_e (300 K, density-of-states).", "Measured on ZnSe (zincblende, F-43m): hole mass 0.6 m_e (300 K).", "Measured on ZnSe (phase not stated): hole mass 0.6 m_e (300 K, zincblende and wurtzite not distinguished).", "Measured on ZnSe (zincblende, F-43m): hole mass 0.6 m_e.", "Measured on ZnSe (F-43m): hole mass 0.6 m_e (density-of-states)."], "structure": {"cell": {"a": 4.002, "c": 29.531}, "sites": [["Zn", "3a", 0, 0, 0], ["Zn", "3a", 0, 0, 0.2224], ["Zn", "3a", 0, 0, 0.4446], ["Se", "3a", 0, 0, 0.0833], ["Se", "3a", 0, 0, 0.3054], ["Se", "3a", 0, 0, 0.5279]], "relaxed_in": "r²SCAN", "starting_structure": "a calculated one from the Alexandria database"}, "ground_state": {"method": "r²SCAN", "program": "dft", "energy_above_hull_meV_per_atom": 0, "magnetic_order": "none"}, "notes_on_the_results": {"notes": ["Two bands meet at the valence top."]}, "run_times": {"this_property": ["r²SCAN single point with band energies, 4 runs (6 atoms, 100 k-points): from 15 s (bands at 74 k-points) to 21 s (bands at 153 k-points) on 4 vCPUs (AMD EPYC), summing to 67 s.", "r²SCAN single point with band energies, 2 runs (6 atoms, 100 k-points, bands at 320 k-points): 10 to 15 s each on 16 vCPUs (AMD EPYC).", "BoltzTraP2, band interpolation and Boltzmann transport (6 atoms, 5 bands, 344 irreducible k-points): 26 s on 4 vCPUs (AMD EPYC).", "Together these used 13 vCPU-minutes."]}}